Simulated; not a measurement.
{"formula": "SrSn2Te3", "space_group": "Immm", "property": "refractive index and optical absorption", "method": {"name": "r²SCAN+rVV10 by independent particles, moved to HSE06's gap, without excitons, local fields, phonons or spin–orbit coupling", "program": "dft", "known_error": "In our tests on 54 crystals with direct gaps over 1.2 eV, it missed the refractive index measured below the gap by 3% on average, while Abbe numbers were about a quarter too high, and absorption near the edge was often only half the measured."}, "notes": ["If p, d or f levels of Te form a band edge, spin–orbit coupling mixes them, which can shrink the spread between polarisations.", "Coordinates of k are in the reciprocal axes of the conventional cell.", "The remaining notes are on the crystal's structure and ground state.", "Without spin–orbit coupling, a narrow gap in r²SCAN+rVV10 of a compound of Sb, Te, Hg or Tl can be too wide as well as too narrow.", "With spin–orbit coupling a gap in r²SCAN+rVV10 is usually too narrow, so it needn't be nearer the real one than the gap without."], "caution": "Some of these results are doubtful; see the notes after them.", "values": {"refractive_index_at_long_wavelengths": 4.28, "electronic_permittivity": 18.3, "refractive_index_at_589_nm": 4.46, "refractive_index_at_589_nm_by_polarisation": {"along a": 5.36, "along b": 3.44, "along c": 5.16}, "birefringence_at_long_wavelengths": 0.941, "birefringence_at_589_nm": 1.921, "abbe_number": null, "onset_of_direct_absorption_at_1_per_μm_eV": 1.07, "onset_above_band_gap_eV": 0.1, "onset_of_direct_absorption_at_10_per_μm_eV": 1.32, "direct_absorption_at_589_nm_per_μm": 61, "efficiency_of_an_ideal_solar_cell_0.5_μm_thick_by_direct_absorption_percent": 27.9}, "structure": {"cell": {"a": 4.565, "b": 6.447, "c": 13.784}, "sites": [["Sr", "2a", 0, 0, 0], ["Sn", "4i", 0, 0, 0.3347], ["Te", "2d", 0.5, 0, 0.5], ["Te", "4j", 0.5, 0, 0.1741]], "relaxed_in": "r²SCAN+rVV10", "starting_structure": "a calculated one from the Alexandria database"}, "ground_state": {"method": "r²SCAN+rVV10", "program": "dft", "energy_above_hull_meV_per_atom": 41, "magnetic_order": "none"}, "notes_on_the_results": {"notes": ["Every transition is moved up by 0.22 eV, which makes the least direct gap 1.05 eV, as in HSE06. The band gap in HSE06 is 0.98 eV, and without phonons nothing is absorbed between the two.", "The transition across r²SCAN+rVV10's least direct gap, at a point near k = (0, 0.58, 0), is allowed: its Kane energy 2|p|²/m is 4.18 eV, as a mean over polarisations (0.00 along a, 13 along b and 0.00 along c).", "Some polarisation reaches 1 per μm at 1.05 eV, and at 1.42 eV all of them do, a spread of 0.37 eV. By axis, it is first reached at 1.42 eV along a, 1.05 eV along b and 1.30 eV along c.", "Up to 8 eV, the mean ε₂, smoothed, has a peak of 26 at 2.0 eV.", "Light of 589 nm lies above the direct gap, so the index there is the real part of a complex one, which we haven't tested and which can change fast with the wavelength. The mean index doesn't rise from 656 nm to 486, where it is 5.36 and 3.91, so it has no Abbe number.", "Sunlight (AM1.5G) offers 49.6 mA/cm² above the band gap of 0.98 eV, of which a film 500 nm thick on a mirror, with no reflection at its front, absorbs 44.3 by direct transitions. With only the radiative loss of a perfect absorber with that gap, a film's efficiency would be 27.9%.", "Spin–orbit coupling, which is left out, narrows the least direct gap by 0.19 eV, and may move the onsets by as much.", "The onsets share the error of HSE06's gap. In our tests on 27 semiconductors to which it gave under 1 eV, HSE06 missed the measured gap by 0.2 eV on average."]}, "run_times": {"this_property": ["HSE06 single point with band energies (6 atoms, 72 k-points, bands at 5 k-points): 26 s on 16 vCPUs (AMD EPYC).", "r²SCAN+rVV10 single point with independent-particle optics, 2 runs (6 atoms, 160 k-points): 20 s (1 k-point for the optics, 16 empty bands) and 8.9 min (41 empty bands) on 4 vCPUs (AMD EPYC).", "Together these used 44 vCPU-minutes."]}}